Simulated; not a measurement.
{"formula": "SrTa2O6", "space_group": "P4/mmm", "property": "electric field gradients and quadrupole couplings", "method": {"name": "r²SCAN", "program": "dft", "known_error": "In our tests on 74 crystals, 83 quadrupole couplings of various elements lay typically 10% from the measured ones, and within 25% four times in five, though small ones can be far off."}, "notes": ["The gradients are for atoms at rest. Vzz is the tensor's principal value of largest size. A coupling is the size of eQVzz/h, for the isotope's tabulated quadrupole moment Q (Stone, IAEA, INDC(NDS)-0833, 2021). A site's number counts its element's sites in the structure's order.", "Spin–orbit coupling is left out, which can move the gradients at and beside Ta. In our tests it moved some heavy elements' by next to nothing, and Bi's in Bi₂Se₃ by over half.", "The remaining notes are on the crystal's structure and ground state.", "The gap in r²SCAN is typically 20 to 30% too narrow, by our tests."], "structure": {"cell": {"a": 3.932, "c": 7.969}, "sites": [["Sr", "1a", 0, 0, 0], ["Ta", "2h", 0.5, 0.5, 0.2605], ["O", "1c", 0.5, 0.5, 0], ["O", "1d", 0.5, 0.5, 0.5], ["O", "4i", 0, 0.5, 0.2334]], "relaxed_in": "r²SCAN", "starting_structure": "a calculated one from the Open Quantum Materials Database"}, "values": {"sites": {"Sr": {"Vzz_1e21_V_per_m2": -0.23, "asymmetry": 0.0, "isotope": "87Sr", "quadrupole_coupling_size_MHz": 1.66, "highest_NQR_line_MHz": 0.277}, "Ta": {"Vzz_1e21_V_per_m2": -1.36, "asymmetry": 0.0, "isotope": "181Ta", "quadrupole_coupling_size_MHz": 104, "highest_NQR_line_MHz": 22.4}, "O1": {"Vzz_1e21_V_per_m2": 3.2, "asymmetry": 0.0, "Vzz_axis": "along c (towards a neighbouring Ta)", "isotope": "17O", "quadrupole_coupling_size_MHz": 1.98, "highest_NQR_line_MHz": 0.595}, "O2": {"Vzz_1e21_V_per_m2": 0.94, "asymmetry": 0.0, "Vzz_axis": "along c (towards a neighbouring Ta)", "isotope": "17O", "quadrupole_coupling_size_MHz": 0.584, "highest_NQR_line_MHz": 0.175}, "O3": {"Vzz_1e21_V_per_m2": 2.56, "asymmetry": 0.35, "Vzz_axis": "at right angles to c (towards a neighbouring Ta)", "isotope": "17O", "quadrupole_coupling_size_MHz": 1.59, "highest_NQR_line_MHz": 0.465}}}, "ground_state": {"method": "r²SCAN", "program": "dft", "energy_above_hull_meV_per_atom": 27, "magnetic_order": "none"}, "notes_on_the_results": {"notes": ["By Löwdin's projections, O1's p orbital along the axis of Vzz holds 1.63 electrons, and the two across it 1.70 each on average; O2's p orbital along the axis of Vzz holds 1.60 electrons, and the two across it 1.65 each on average; O3's p orbital along the axis of Vzz holds 1.61 electrons, and the two across it 1.68 each on average. These counts move charge from anions to cations, so they compare only between sites with like neighbours, and to about 0.03 electron. In our tests an imbalance of under 0.2 electron followed the gradient poorly.", "The remaining notes are on the crystal's structure and ground state.", "The crystal lies 27 meV per atom above another structure of this formula, a measured one (COD 1534928) in space group Pnma."]}, "run_times": {"this_property": ["r²SCAN single point with electric field gradients (9 atoms, 294 k-points): 7 s on 4 vCPUs (AMD EPYC).", "r²SCAN single point (9 atoms, 294 k-points): 7 s on 4 vCPUs (AMD EPYC).", "Together these used 56 vCPU-seconds."]}}